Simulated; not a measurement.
{"formula": "RbNa2BS3", "space_group": "Pmmn", "property": "effective masses", "method": {"name": "r²SCAN+rVV10 without spin–orbit coupling or phonons, as the bare bands' conductivity masses, averaged over each edge's carriers at 300 K", "program": "The DFT code and BoltzTraP2 26.3.1", "known_error": "In our tests against HSE06 with spin–orbit coupling, r²SCAN's mean masses were 8% off for the electrons of 12 semiconductors and 13% off for the holes of nine, which were mostly too light."}, "notes": ["A carrier's mass is the harmonic mean over directions.", "The distance to the next band is the least at one k-point, among the states within 0.1 eV of the edge.", "Coordinates of k are in the reciprocal axes of the conventional cell.", "The remaining notes are on the crystal's structure and ground state.", "The gap in r²SCAN+rVV10 is typically 20 to 30% too narrow, by our tests."], "values": {"electron_mass_mₑ": 1.7, "electron_masses_by_direction_mₑ": {"along a": 0.79, "along c": 3.1, "along b": 5.7}, "electron_density_of_states_mass_mₑ": 3.2, "effective_density_of_conduction_states_at_300_K_per_cm3": 1.5e+20, "conduction_bottom_at": "near k = (0, 0.19, 0)", "distance_to_the_next_conduction_band_eV": 0.0, "hole_mass_mₑ": 1.2, "hole_masses_by_direction_mₑ": {"along a": 0.78, "along c": 0.93, "along b": 7.2}, "hole_density_of_states_mass_mₑ": 1.6, "effective_density_of_valence_states_at_300_K_per_cm3": 5.1e+19, "valence_top_at": "zone-boundary point k = (0, 0, 0.5)", "distance_to_the_next_valence_band_eV": 0.03}, "structure": {"origin_choice": 2, "cell": {"a": 6.878, "b": 7.256, "c": 6.741}, "sites": [["Rb", "2a", 0.25, 0.25, 0.0807], ["Na", "4e", 0.25, 0.53, 0.6203], ["B", "2b", 0.25, 0.75, 0.2201], ["S", "2b", 0.25, 0.75, 0.9511], ["S", "4f", 0.5219, 0.25, 0.6393]], "relaxed_in": "r²SCAN+rVV10", "starting_structure": "a calculated one, made by putting other elements into a structure from the Materials Project or the Crystallography Open Database and relaxing it with the learned potential PET-OMat"}, "ground_state": {"method": "r²SCAN+rVV10", "program": "dft", "energy_above_hull_meV_per_atom": 12, "magnetic_order": "none"}, "run_times": {"this_property": ["r²SCAN+rVV10 single point with band energies, 5 runs (14 atoms, 36 k-points): from 4 s (bands at 36 k-points) to 14 s (bands at 320 k-points) on 16 vCPUs, summing to 42 s.", "r²SCAN+rVV10 single point with band energies, 2 runs (14 atoms, 36 k-points): 5 s (bands at 1 k-point) and 7 s (bands at 21 k-points) on 4 vCPUs (AMD EPYC).", "BoltzTraP2, band interpolation and Boltzmann transport (14 atoms, 4 bands, 484 irreducible k-points): 9 s on 4 vCPUs (Intel Xeon).", "Together these used 13 vCPU-minutes."]}}